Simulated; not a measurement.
{"material": "amorphous SiO₂/largely crystalline HfO₂ with an oxide layer of 75% Be and 25% Mg", "family": "dipole layers between amorphous silica and largely crystalline hafnia", "design": {"dopant": "Be", "codopant": "Mg", "share": 25}, "added_cations_1e14_per_cm2": {"Be": 5.44, "Mg": 1.81}, "method": "Learned potentials made this structure. NEP89 quenched the two films, and PET-MAD relaxed them, and then, with every mass set to 25 u, melted the middle of the stack at 5000 K, held it at 3200 K for 4.5 ps, cooled it to 1400 K in 9 ps and then to 100 K, and relaxed it. r²SCAN at 500 eV (PAW, Γ point, dipole correction) then relaxed it for up to 12 steps, towards 0.12 eV/Å. Atoms tagged 0 stayed where the potentials put them, and those tagged 2 moved as one body. The undoped stacks' and crystalline oxides' values were calculated beforehand in the DFT code, with the same PAW files. A threshold shift is the vacuum step of a blank, which is the same stack with a layer of HfO₂, less this stack's.", "check_against_measurements": "This method missed its check: for six elements, differences between mean shifts were 0.32 V off, where 0.25 was allowed and predicting no change gives 0.44. That supports a large change's direction, and not its size. The other quantities are unchecked. No measured shift was compared for Be.", "limits": "There is no silicon channel, gate metal or fixed charge, and the layer was put at the interface by hand. The potentials have no explicit long-range electrostatics. PET-MAD's energies favour large dipoles more than r²SCAN's do, so it probably exaggerates differences between layers. The slab's free faces can set its gap. The melt's height is fixed by an assumed volume for each oxide, which the added thickness mostly repeats.", "note": "This is one small glass. Its step scatters from glass to glass by 0.6 to 1.2 V, depending on the layer, so only the mean of many is a prediction. A state's shares are as the DFT code divides it among the atoms, and another division would give other shares.", "zero_of_the_shifts": "The blank only adds HfO₂ to HfO₂, which should shift nothing, yet its vacuum step lies 0.26 ± 0.05 V from that of the stack with no layer, for an unknown cause. So the zero of these shifts is unsure by about that much, and those from the blank were mostly more negative than the measured ones.", "threshold_shift_of_all_cells_V": {"mean": 0.016, "standard_error": 0.08, "cells": 127, "mean_from_the_stack_with_no_layer": 0.277}, "r2SCAN": {"vacuum_step_hafnia_less_silica_eV": -1.239, "slab_gap_eV": 4.376, "highest_filled_state_shares": {"Si": 0.01, "O": 0.94, "Hf": 0.03, "Mg": 0.0, "Be": 0.02}, "lowest_empty_state_shares": {"Si": 0.0, "O": 0.4, "Hf": 0.6, "Mg": 0.0, "Be": 0.0}, "threshold_shift_V": -0.154, "largest_force_left_eV_per_angstrom": 0.114, "dopants": {"Be": {"effective_coordination_number": 3.01, "oxygen_bond_angstrom": 1.557, "share_of_its_oxygens_on_Si": 0.2, "share_of_its_oxygens_on_Hf": 0.8}, "Mg": {"effective_coordination_number": 3.98, "oxygen_bond_angstrom": 1.999, "share_of_its_oxygens_on_Si": 0.12, "share_of_its_oxygens_on_Hf": 0.88}}, "Si_O_Si_bridges": 46, "oxygens_on_one_Si": 4, "O_O_bonds": 0}, "structure_from_the_learned_potentials": {"cell_angstrom": [10.5, 10.5, 28.0], "elements": "Si O O O O O O O O O Si Si O Si O O O O O Si O O Si Si Si O O Si O O O O O Si Si Si Si O O O Si O Si O O Si O Si O O O O O O O Si Si O O Si O Si Si O O Si O O O O O Si Hf Hf O Hf Hf O O O Hf O Hf O O O O O O O O O O O Hf Hf O O O O O O O O O O O Hf O O O Hf O Hf Hf O Hf O O Hf O Hf Hf O O Hf O O Hf O O Hf Hf O Hf O O O Hf O Hf O O Hf O O Mg Be Be Mg Be O O Be O Be O O O Be", "tags": "0100100000001111101000011001101000111101010101101010101100100110000111101112121222122222222111221122211212211212121112121222111221112121111212211111111111111111", "positions_angstrom": [[1.001, 0.464, 6.373], [0.629, 9.244, 10.117], [0.733, 9.462, 5.747], [10.414, 1.648, 6.032], [2.641, 8.164, 11.262], [9.079, 9.995, 8.711], [3.467, 5.588, 7.586], [7.79, 6.24, 5.385], [2.524, 7.428, 5.76], [0.857, 7.606, 7.698], [3.625, 1.691, 6.837], [9.263, 5.832, 5.968], [9.264, 2.136, 12.338], [4.002, 9.022, 11.425], [6.663, 1.279, 12.523], [7.236, 3.848, 12.198], [7.285, 6.53, 11.799], [1.061, 4.887, 7.935], [0.549, 0.35, 12.716], [0.24, 6.236, 8.328], [2.949, 3.075, 7.324], [9.174, 3.035, 8.065], [0.988, 7.881, 6.096], [8.008, 5.123, 11.516], [2.335, 4.036, 11.364], [4.939, 6.402, 5.437], [7.831, 2.153, 6.007], [0.261, 1.576, 11.78], [0.496, 6.64, 9.893], [4.55, 7.909, 7.517], [4.9, 1.552, 10.545], [6.599, 3.22, 8.065], [0.977, 0.293, 7.979], [2.572, 4.368, 8.198], [7.773, 2.361, 11.801], [0.046, 10.454, 9.251], [0.272, 5.976, 12.706], [7.372, 8.937, 10.556], [10.41, 6.859, 5.376], [5.234, 8.15, 12.04], [3.802, 6.824, 6.552], [7.746, 2.233, 10.198], [9.294, 2.764, 6.441], [8.099, 4.762, 9.908], [5.089, 1.95, 6.169], [6.438, 7.681, 11.071], [2.624, 4.067, 9.76], [7.906, 3.385, 9.042], [3.77, 4.132, 12.007], [3.947, 0.714, 8.07], [5.728, 6.78, 16.241], [9.305, 6.053, 7.592], [10.488, 1.241, 10.203], [6.349, 5.993, 7.547], [0.316, 7.563, 12.244], [4.933, 1.26, 12.142], [7.565, 9.588, 9.041], [6.233, 4.165, 5.61], [0.452, 6.044, 14.298], [6.339, 5.727, 5.941], [6.504, 0.295, 8.815], [4.949, 0.448, 9.303], [1.06, 7.897, 10.837], [2.498, 0.951, 5.925], [7.126, 8.416, 8.022], [6.422, 2.822, 6.478], [9.533, 4.225, 5.716], [9.433, 5.215, 12.234], [5.703, 7.022, 9.796], [4.429, 2.213, 13.347], [4.435, 9.556, 9.95], [5.906, 7.376, 8.252], [1.709, 2.916, 18.448], [8.842, 3.05, 18.465], [1.501, 5.3, 11.932], [8.841, 6.999, 22.196], [5.324, 8.07, 18.543], [1.838, 8.254, 20.611], [3.628, 9.337, 18.949], [1.841, 0.279, 20.806], [3.59, 9.666, 21.095], [5.34, 8.254, 20.613], [7.16, 5.586, 17.235], [0.093, 5.85, 22.619], [3.59, 3.043, 22.566], [8.84, 5.527, 20.81], [0.09, 8.289, 22.568], [5.339, 3.003, 20.61], [7.086, 3.042, 22.566], [7.09, 8.292, 22.571], [3.592, 0.603, 22.62], [5.238, 9.216, 16.777], [3.565, 3.75, 18.911], [1.842, 9.079, 16.88], [3.591, 4.414, 21.095], [0.09, 9.664, 21.098], [3.912, 4.523, 14.726], [3.169, 1.251, 15.539], [0.091, 3.041, 22.564], [7.089, 0.602, 22.624], [1.841, 3.004, 20.61], [7.002, 9.44, 18.883], [0.151, 4.207, 18.933], [3.591, 5.852, 22.622], [1.64, 6.379, 16.763], [8.84, 8.254, 20.613], [5.342, 0.278, 20.806], [0.284, 0.088, 17.276], [4.103, 10.376, 12.372], [5.339, 5.528, 20.807], [3.261, 7.358, 14.961], [7.09, 9.665, 21.1], [1.768, 3.395, 16.567], [1.842, 6.999, 22.193], [5.416, 3.023, 18.426], [8.796, 4.416, 16.982], [7.006, 0.178, 16.656], [8.839, 0.278, 20.811], [3.714, 6.836, 18.218], [5.341, 1.75, 22.193], [7.045, 6.891, 18.719], [8.84, 1.75, 22.195], [5.34, 7.0, 22.196], [7.089, 5.853, 22.62], [5.002, 1.212, 17.736], [3.58, 0.006, 17.126], [10.295, 1.715, 18.33], [0.091, 0.602, 22.62], [1.842, 1.751, 22.193], [0.013, 6.95, 18.666], [0.161, 9.392, 19.003], [1.842, 7.79, 18.51], [7.089, 4.415, 21.095], [2.125, 0.974, 18.058], [0.091, 4.415, 21.094], [7.403, 1.867, 17.771], [7.093, 4.208, 18.989], [8.713, 7.093, 16.718], [8.836, 8.186, 18.52], [1.843, 5.529, 20.803], [1.325, 7.597, 15.199], [3.586, 8.293, 22.565], [8.84, 3.004, 20.611], [3.818, 5.807, 16.132], [1.412, 2.735, 11.765], [7.289, 8.87, 15.398], [10.432, 5.494, 17.298], [6.964, 0.968, 14.161], [4.416, 1.491, 14.739], [9.989, 0.216, 14.304], [4.073, 3.806, 13.423], [5.752, 0.853, 15.081], [8.193, 0.813, 14.978], [8.766, 8.445, 15.767], [5.465, 4.417, 17.002], [6.01, 8.214, 15.78], [8.888, 9.762, 17.154], [0.59, 1.143, 15.633], [10.197, 8.866, 15.139], [1.814, 2.078, 15.739]]}, "structure_after_r2SCAN": {"cell_angstrom": [10.5, 10.5, 28.0], "elements": "Si O O O O O O O O O Si Si O Si O O O O O Si O O Si Si Si O O Si O O O O O Si Si Si Si O O O Si O Si O O Si O Si O O O O O O O Si Si O O Si O Si Si O O Si O O O O O Si Hf Hf O Hf Hf O O O Hf O Hf O O O O O O O O O O O Hf Hf O O O O O O O O O O O Hf O O O Hf O Hf Hf O Hf O O Hf O Hf Hf O O Hf O O Hf O O Hf Hf O Hf O O O Hf O Hf O O Hf O O Mg Be Be Mg Be O O Be O Be O O O Be", "tags": "0100100000001111101000011001101000111101010101101010101100100110000111101112121222122222222111221122211212211212121112121222111221112121111212211111111111111111", "positions_angstrom": [[1.001, 0.464, 6.373], [0.643, 9.222, 10.113], [0.733, 9.462, 5.747], [10.414, 1.648, 6.032], [2.666, 8.102, 11.217], [9.079, 9.995, 8.711], [3.467, 5.588, 7.586], [7.79, 6.24, 5.385], [2.524, 7.428, 5.76], [0.857, 7.606, 7.698], [3.625, 1.691, 6.837], [9.263, 5.832, 5.968], [9.268, 2.098, 12.336], [4.035, 8.94, 11.388], [6.692, 1.231, 12.497], [7.285, 3.839, 12.21], [7.377, 6.524, 11.793], [1.061, 4.887, 7.935], [0.592, 0.318, 12.71], [0.24, 6.236, 8.328], [2.949, 3.075, 7.324], [9.174, 3.035, 8.065], [0.988, 7.881, 6.096], [8.068, 5.1, 11.507], [2.378, 3.968, 11.354], [4.939, 6.402, 5.437], [7.831, 2.153, 6.007], [0.256, 1.547, 11.79], [0.478, 6.629, 9.889], [4.55, 7.909, 7.517], [4.881, 1.497, 10.561], [6.599, 3.22, 8.065], [0.977, 0.293, 7.979], [2.572, 4.368, 8.198], [7.787, 2.345, 11.798], [0.05, 10.434, 9.252], [0.36, 5.908, 12.659], [7.379, 8.934, 10.558], [10.41, 6.859, 5.376], [5.251, 8.058, 12.019], [3.802, 6.824, 6.552], [7.739, 2.235, 10.196], [9.294, 2.764, 6.441], [8.105, 4.76, 9.897], [5.089, 1.95, 6.169], [6.487, 7.644, 11.066], [2.69, 4.053, 9.756], [7.906, 3.385, 9.042], [3.787, 3.917, 12.061], [3.947, 0.714, 8.07], [5.92, 6.412, 16.39], [9.305, 6.053, 7.592], [10.479, 1.208, 10.214], [6.349, 5.993, 7.547], [0.355, 7.51, 12.246], [4.949, 1.168, 12.148], [7.565, 9.588, 9.041], [6.233, 4.165, 5.61], [0.569, 5.859, 14.242], [6.339, 5.727, 5.941], [6.504, 0.295, 8.815], [4.946, 0.419, 9.299], [1.072, 7.869, 10.829], [2.498, 0.951, 5.925], [7.126, 8.416, 8.022], [6.422, 2.822, 6.478], [9.533, 4.225, 5.716], [9.522, 5.156, 12.166], [5.751, 6.985, 9.792], [4.441, 2.002, 13.436], [4.464, 9.5, 9.92], [5.906, 7.376, 8.252], [1.851, 2.341, 18.55], [8.999, 2.529, 18.518], [1.616, 5.299, 11.867], [9.002, 6.422, 22.265], [5.535, 7.598, 18.595], [1.998, 7.677, 20.681], [3.828, 8.857, 19.001], [2.002, -0.298, 20.876], [3.751, 9.089, 21.164], [5.501, 7.677, 20.683], [7.363, 5.121, 17.294], [0.254, 5.273, 22.689], [3.751, 2.466, 22.636], [9.001, 4.95, 20.879], [0.251, 7.712, 22.638], [5.499, 2.426, 20.679], [7.247, 2.465, 22.635], [7.25, 7.715, 22.64], [3.752, 0.026, 22.689], [5.468, 8.833, 16.828], [3.707, 3.242, 18.982], [2.017, 8.602, 16.958], [3.751, 3.838, 21.164], [0.251, 9.087, 21.167], [3.921, 4.217, 14.809], [3.285, 0.814, 15.612], [0.252, 2.464, 22.634], [7.25, 0.025, 22.694], [2.002, 2.427, 20.68], [7.177, 8.854, 19.042], [0.314, 3.648, 19.029], [3.752, 5.275, 22.692], [1.856, 5.909, 16.759], [9.0, 7.677, 20.683], [5.503, -0.299, 20.875], [0.401, -0.457, 17.266], [4.141, 10.268, 12.355], [5.5, 4.952, 20.876], [3.473, 7.066, 15.082], [7.251, 9.088, 21.169], [1.802, 2.938, 16.693], [2.003, 6.422, 22.263], [5.552, 2.583, 18.468], [9.006, 3.956, 17.073], [7.156, -0.184, 16.499], [9.0, -0.299, 20.88], [3.869, 6.368, 18.298], [5.502, 1.172, 22.263], [7.221, 6.341, 18.823], [9.001, 1.173, 22.264], [5.5, 6.422, 22.265], [7.249, 5.276, 22.689], [5.138, 0.801, 17.738], [3.747, -0.464, 17.19], [10.428, 1.17, 18.37], [0.252, 0.025, 22.69], [2.002, 1.174, 22.263], [0.187, 6.4, 18.639], [0.31, 8.846, 19.032], [1.985, 7.293, 18.587], [7.25, 3.838, 21.164], [2.259, 0.44, 18.109], [0.252, 3.838, 21.164], [7.575, 1.415, 17.69], [7.257, 3.672, 19.046], [8.779, 6.704, 16.755], [8.981, 7.684, 18.577], [2.004, 4.952, 20.873], [1.537, 7.241, 15.303], [3.747, 7.716, 22.635], [9.0, 2.427, 20.681], [3.999, 5.466, 16.234], [1.38, 2.727, 11.739], [7.454, 8.477, 15.343], [10.765, 4.839, 17.352], [7.055, 0.735, 14.069], [4.479, 1.137, 14.759], [10.141, -0.125, 14.299], [4.046, 3.554, 13.486], [5.854, 0.523, 14.988], [8.298, 0.461, 14.852], [8.9, 8.079, 15.856], [5.619, 4.004, 17.058], [6.206, 7.816, 15.831], [8.953, 9.32, 17.217], [0.703, 0.707, 15.699], [10.39, 8.561, 15.311], [1.92, 1.634, 15.834]]}, "run_times": ["melt and quench of 2 cells with the learned potential PET-MAD, 64 runs (160 atoms): 1,995 to 9,053 s each on 4 vCPUs (AMD EPYC, Intel Xeon).", "r²SCAN relaxation, 128 runs (160 atoms): 138 to 1,126 s each on 16 vCPUs (AMD EPYC, Intel Xeon).", "HSE06 single point, 4 runs (160 atoms): 583 to 738 s each on 16 vCPUs (Intel Xeon)."]}